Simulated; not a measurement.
{"formula": "Pd2B", "space_group": "Pnnm", "property": "electron–phonon coupling and superconductivity", "method": {"name": "Harmonic phonons and their coupling to the electrons by linear response in r²SCAN, without spin–orbit coupling, and then the isotropic Eliashberg equations, with an assumed μ* of 0.13, the conventional value (arXiv:cond-mat/9604124), which we take at the phonons' root mean square energy", "program": "dft", "known_error": "In our tests on 39 superconductors it gave 0.3 to 5.5 times the measured transition temperature, and typically 1.3 times, on 20 its λ was typically 1.5 times the value inferred from experiment, and a few metals that hardly superconduct, or don't, got transitions of up to 12 K."}, "notes": ["The mesh of phonons stands for a supercell 11 Å wide. The electrons' smearing of 0.4 eV, with which the phonons were calculated, can hide a weak charge-density wave. For the sums over the Fermi surface, the phonons and their coupling were interpolated onto a much denser mesh.", "A transition temperature of zero means that none was found down to 0.1 K."], "values": {"electron_phonon_coupling_lambda": 0.33, "lambda_by_the_element_that_moves": {"Pd": 0.28, "B": 0.05}, "three_lowest_branches_share_of_lambda_percent": 51, "most_strongly_coupled_share_of_the_zone_that_gives_half_of_lambda_percent": 41, "superconducting_temperature_K": 0.0, "superconducting_temperature_at_other_mu_star_K": {"0.10": 0.15, "0.16": 0}, "superconducting_temperature_anisotropic_K": 0.0, "sommerfeld_coefficient_with_phonon_enhancement_mJ_per_K2_per_mol_of_formula_units": 2.5, "states_of_both_spins_at_fermi_level_per_eV_per_atom": 0.27, "plasma_energy_eV": 5.8, "root_mean_square_fermi_speed_1e6_m_per_s": 0.79, "coupling_weighted_logarithmic_mean_phonon_energy_meV": 14, "coupling_weighted_root_mean_square_phonon_energy_meV": 27, "lambda_times_mean_square_phonon_energy_meV2": 250, "phonon_energy_below_which_half_of_lambda_lies_meV": 11, "highest_phonon_energy_meV": 82}, "structure": {"cell": {"a": 4.701, "b": 5.147, "c": 3.145}, "sites": [["Pd", "4g", 0.2547, 0.3437, 0], ["B", "2a", 0, 0, 0]], "relaxed_in": "r²SCAN", "starting_structure": "a measured one from the Crystallography Open Database"}, "ground_state": {"method": "r²SCAN", "program": "dft", "energy_above_hull_meV_per_atom": 0, "magnetic_order": "none"}, "notes_on_the_results": {"notes": ["With an eighth of the points on the mesh for the Fermi surface, λ comes out within 1%. The full mesh's density of states is within 3% of the converged one. The phonons' own mesh wasn't refined."]}, "run_times": {"this_property": ["r²SCAN single point, 2 runs (6 atoms): 5 s (120 k-points) and 11 s (1,152 k-points) on 4 vCPUs (AMD EPYC).", "r²SCAN relaxation (6 atoms, 504 k-points, 5 steps): 14 s on 4 vCPUs (AMD EPYC).", "r²SCAN DFPT electron–phonon coupling with its ground state, Boltzmann resistivity and Eliashberg equations (6 atoms, 432 k-points, 16-point q-mesh, 8,192-point fine k- and q-mesh): 28 min on 60 vCPUs (Intel Xeon).", "Together these used 28 vCPU-hours."]}}